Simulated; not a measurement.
{"formula": "Mo2SeS3", "space_group": "P3m1", "property": "spin–orbit splittings at the band edges", "method": {"name": "r²SCAN with spin–orbit coupling", "program": "dft", "known_error": "In our tests on 11 semiconductors with no atom heavier than tellurium, r²SCAN's split-off energies were typically 5% under the measured ones (in Carrier and Wei, arXiv:cond-mat/0403409), while its gaps are usually too narrow, and its spin splittings have had only one test against measurement (Sakano et al., arXiv:1205.3005)."}, "notes": ["The bands, and so the gap, were made self-consistent with spin–orbit coupling, with no atom moved."], "caution": "The crystal's structure or ground state is in some doubt; see the notes after the results.", "structure": {"cell": {"a": 3.205, "c": 12.596}, "sites": [["Mo", "1a", 0, 0, 0], ["Mo", "1b", "1/3", "2/3", 0.4899], ["Se", "1a", 0, 0, 0.6252], ["S", "1a", 0, 0, 0.3682], ["S", "1b", "1/3", "2/3", 0.1228], ["S", "1b", "1/3", "2/3", 0.8773]], "relaxed_in": "r²SCAN+rVV10", "starting_structure": "a calculated one from the Materials Project"}, "values": {"r²SCAN_gap_without_the_coupling_eV": 0.81, "r²SCAN_gap_with_the_coupling_eV": 0.8, "valence_top_at": "Γ", "conduction_bottom_at": "K", "valence_spin_splitting_meV": 0, "valence_spin_splitting_coefficient_α_eV_Å": "under 0.05", "conduction_spin_splitting_meV": 3}, "measured": ["Measured on Mo2SeS3 (alloy, P63/mmc): optical gap 1.79 eV (1 layer, photoluminescence)."], "ground_state": {"method": "r²SCAN+rVV10", "program": "dft", "energy_above_hull_meV_per_atom": 7, "magnetic_order": "none"}, "notes_on_the_results": {"notes": ["Without the coupling, neither edge is a threefold level that lies clear of the other bands, so no split-off energy is given.", "Spins at the valence edge: the band's two branches lie within 1 meV of each other. Near Γ they have no splitting that is linear in k, or one with a coefficient under 0.05 eV Å.", "Spins at the conduction edge: the band's two branches lie 2.7 meV apart. The edge is a valley away from the k-points at which time reversal makes them meet, so it has no Rashba coefficient.", "The remaining notes are on the crystal's structure and ground state.", "An estimate puts this formula's other structure higher. It rests on a stored DFT result in the DFT code's r²SCAN, shifted by a fit to the scale of the DFT code's r²SCAN+rVV10. Only the shift depends on a structure that a learned potential relaxed.", "At its size, the gap in r²SCAN+rVV10 is typically 20 to 40% too narrow, by our tests, and can be under half the real one."]}, "run_times": {"this_property": ["r²SCAN single point, 2 runs (6 atoms): 4 s (98 k-points) and 9 s (432 k-points) on 4 vCPUs (Intel Xeon).", "r²SCAN single point with band energies, 2 runs (6 atoms, 225 k-points): 7 s (bands at 17 k-points) and 23 s (bands at 179 k-points) on 4 vCPUs (Intel Xeon).", "r²SCAN+SOC single point with band energies (6 atoms, 225 k-points, with a search for the band edges): 36 s on 16 vCPUs (Intel Xeon).", "Together these used 12 vCPU-minutes."]}}